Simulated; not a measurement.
{"formula": "NaFeF3", "space_group": "Pnma", "property": "magnetic ordering temperature, exchange couplings and magnons", "method": {"name": "r²SCAN+U (U = 2.5 eV on Fe) fit to collinear orders' energies, with a classical Monte Carlo", "program": "The DFT code and UppASD 6.0.2", "known_error": "On oxides and fluorides with a U it was mostly too low, and came within a quarter of the measured ordering temperature for 7 of 9 in our first test but only 1 of 11 in a second, where it gave 0.1 to 2 times the measured one, and it was far too high for a ferromagnetic iodide."}, "notes": ["The couplings are from the energies of collinear orders, with the relaxed crystal held. 15 runs were made, in cells of up to 40 atoms. The k-meshes have 24 to 36 points.", "The magnons are from linear spin-wave theory without anisotropy.", "The Curie–Weiss temperature is much rougher than an ordering temperature, and can have the wrong sign where couplings compete.", "A coupling's neighbours are the number of such pairs that an atom of its first site has, on average.", "With the same couplings, quantum spins S would have mean-field and Curie–Weiss temperatures (S + 1)/S times as large as these classical ones.", "With a U the couplings and magnons may still be too strong. Classical spins order too low, which can hide that in the temperature.", "The remaining notes are on the crystal's structure and ground state.", "In our tests on five chlorides and bromides, the gap in r²SCAN with a U was up to 1.5 eV too narrow. We have tested no fluoride, whose gap may be several eV too narrow.", "r²SCAN+U can choose the wrong magnetic order, or give one to a crystal that really has none."], "values": {"neel_temperature_K": 70, "mean_field_temperature_K": 98, "curie_weiss_temperature_K": -100, "model_keeps_the_order": true, "magnon_bandwidth_meV": 13, "fastest_magnon_speed_km_per_s": 4.5, "mean_spins_with_what_they_induce_μB": {"Fe": 4.0}, "chief_couplings": [{"pair": "Fe–Fe", "distance_Å": 3.91, "neighbours": 4, "spins": "opposed", "J_meV": -4.49}, {"pair": "Fe–Fe", "distance_Å": 3.96, "neighbours": 2, "spins": "opposed", "J_meV": -3.77}, {"pair": "Fe–Fe", "distance_Å": 5.57, "neighbours": 8, "spins": "parallel", "J_meV": -0.02}, {"pair": "Fe–Fe", "distance_Å": 5.64, "neighbours": 2, "spins": "parallel", "J_meV": -0.05}]}, "measured": ["The measured magnetic order is antiferromagnetic, in a weakly canted G-type pattern, at 2 K, by neutron diffraction, on a powder (Bernal et al., arXiv:2006.12891, 2020).", "The measured Néel temperature is 90 K, from the magnetic susceptibility, on a powder (Bernal et al., arXiv:2006.12891, 2020).", "The measured Weiss temperature is −124 K, from the magnetic susceptibility, on a powder (Bernal et al., arXiv:2006.12891, 2020).", "A real order can be non-collinear, or repeat over a longer distance than any of the few arrangements that are calculated.", "A measured Weiss temperature is the intercept of a fit, and depends on the range that is fitted and on the crystal field as well as on the exchange.", "Measured: Curie-Weiss temperature -124 K (from the magnetic susceptibility, on a powder).", "Measured: Néel temperature 90 K.", "Measured: Néel temperature 90 K (orthorhombic perovskite, onset of long-range order, weak ferromagnetism, magnetic susceptibility)."], "structure": {"cell": {"a": 5.639, "b": 7.923, "c": 5.427}, "sites": [["Na", "4c", 0.0581, 0.25, 0.4831], ["Fe", "4a", 0, 0, 0], ["F", "4c", 0.4443, 0.25, 0.6193], ["F", "8d", 0.2069, 0.5636, 0.6868]], "relaxed_in": "r²SCAN+U (U = 2.5 eV on Fe)", "starting_structure": "a calculated one from the Materials Project"}, "ground_state": {"method": "r²SCAN+U", "program": "dft", "energy_above_hull_meV_per_atom": 0, "magnetic_order": "antiferromagnetic"}, "notes_on_the_results": {"notes": ["They are fitted to E = −Σ J e·e over pairs of unit vectors, so a positive J favours parallel spins. There are 7 couplings, out to 6.7 Å, which take in those of longer bonds. Of the couplings, 2 are too small to tell from none, and taken as none. The fit misses the energies by 0.02 meV per spin, where those energies span 26 meV per spin.", "All of one atom's couplings add up to: Fe +25.2 meV. In such a sum each counts as positive where it favours this order. In the model, parallel spins lie 26 meV per spin above this order, with the structure held.", "In the model this order is stable against every small turn, so no spiral, canting or other order lies lower."]}, "run_times": {"this_property": ["r²SCAN+U single point, 4 runs (20 atoms, 36 k-points, spin-polarised): 17 to 37 s each on 4 vCPUs (AMD EPYC), summing to 1.7 min.", "r²SCAN+U single point, 11 runs (40 atoms, spin-polarised): from 11 s to 23 s (both of those: 24 k-points) on 16 vCPUs (AMD EPYC), summing to 3.2 min.", "UppASD, classical Heisenberg Monte Carlo temperature scan with the model's ground state and spin waves (4 spins and 32 couplings per cell, supercells of some thousands of spins): 20 s on 16 vCPUs (AMD EPYC).", "Together these used 63 vCPU-minutes."]}}